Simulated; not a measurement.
{"formula": "C3H7O8Yb", "space_group": "P-1", "property": "magnetic ground state among collinear orders", "method": {"name": "r²SCAN+rVV10", "program": "dft", "known_error": "On compounds of Ce, Yb and the actinides in our tests, it told rightly whether a magnet has a net moment or is an antiferromagnet in 29 of 41, and gave moments to 30 of 43 that have no magnetic order."}, "notes": ["The moments are spins alone, and a site's is that within a sphere whose radius is about 0.4 of its atom's shortest bond.", "The values with spin–orbit coupling rest on a further run, with no atom moved and the spins started along c. All the others leave it out.", "r²SCAN binds trivalent Yb too weakly, by about 0.6 eV for each Yb atom beyond its usual error, and divalent YbCl₂ by 0.4, in our tests against measurement. It also puts Yb's filled 4f levels too high, which narrows the gap of a compound of divalent Yb or closes it.", "Beside the open 4f shell of trivalent Ce, Eu or Yb, the gap in r²SCAN+rVV10 usually opens at the 4f levels, and was 4 to 8 times too narrow in our tests on five oxides.", "With spin–orbit coupling a gap in r²SCAN+rVV10 is usually too narrow, so it needn't be nearer the real one than the gap without."], "caution": "Some of these results are doubtful; see the notes after them.", "values": {"magnetic_order": "ferromagnetic", "kind_of_order_is_decided_in_this_method": false, "net_moment_μB_per_formula_unit": 1.0, "magnetisation_T": 0.064, "site_moments_μB": {"Yb": 0.94}, "with_spin_orbit": {"sizes_of_spin_moments_μB": {"Yb": 0.87}, "net_spin_moment_μB_per_formula_unit": 0.92}, "without_it_on_the_same_k_points": {"sizes_of_spin_moments_μB": {"Yb": 0.94}, "net_spin_moment_μB_per_formula_unit": 1.0}, "list_of_orders": [{"order": "spins opposed in none of the Yb–Yb pairs at 5.61 Å, all at 5.66 Å, all at 5.86 Å and none at 6.40 Å", "energy_meV_per_magnetic_atom": -0.4}, {"order": "spins opposed in none of the Yb–Yb pairs at 5.61 Å, all at 5.66 Å, all at 5.86 Å and all at 6.40 Å", "energy_meV_per_magnetic_atom": -0.1}, {"order": "spins opposed in all of the Yb–Yb pairs at 5.61 Å, all at 5.66 Å, all at 5.86 Å and all at 6.40 Å", "energy_meV_per_magnetic_atom": -0.1}, {"order": "spins opposed in none of the Yb–Yb pairs at 5.61 Å, none at 5.66 Å, none at 5.86 Å and all at 6.40 Å", "energy_meV_per_magnetic_atom": -0.1}, {"order": "parallel spins", "energy_meV_per_magnetic_atom": 0}]}, "structure": {"cell": {"a": 6.468, "b": 6.404, "c": 9.266, "alpha": 72.61, "beta": 87.35, "gamma": 81.76}, "sites": [["Yb", "2i", 0.2453, 0.2473, 0.25], ["H", "2i", 0.0934, 0.7002, 0.0748], ["H", "2i", 0.0975, 0.203, 0.5521], ["H", "2i", 0.236, 0.8687, 0.7892], ["H", "2i", 0.3012, 0.6179, 0.4358], ["H", "2i", 0.3043, 0.2176, 0.8398], ["H", "2i", 0.3432, 0.6755, 0.0757], ["H", "2i", 0.3438, 0.208, 0.5619], ["C", "2i", 0.2582, 0.7279, 0.7419], ["C", "2i", 0.2834, 0.7951, 0.3765], ["C", "2i", 0.2941, 0.214, 0.9589], ["O", "2i", 0.0997, 0.6415, 0.7299], ["O", "2i", 0.1043, 0.9067, 0.3584], ["O", "2i", 0.1232, 0.1901, 0.0301], ["O", "2i", 0.2197, 0.612, 0.1289], ["O", "2i", 0.2233, 0.2501, 0.4927], ["O", "2i", 0.4395, 0.6642, 0.7038], ["O", "2i", 0.4428, 0.89, 0.3282], ["O", "2i", 0.4523, 0.2367, 0.0242]], "relaxed_in": "r²SCAN+rVV10", "starting_structure": "a calculated one from the Materials Project"}, "ground_state": {"method": "r²SCAN+rVV10", "program": "dft", "energy_above_hull_meV_per_atom": 82}, "notes_on_the_results": {"notes": ["By their coarse meshes of k-points, the list's energies can be several meV off.", "The lowest orders that were compared lie within 1 meV per magnetic atom of each other, so in this method the crystal would order only below about 10 K, if at all, unless other pairs of spins couple more strongly.", "The magnetic order is undecided, since the lowest states are too close to rank with confidence. One of them has opposed spins and no net moment, and the values are for another.", "This is the lowest state found from 22 collinear starts. The list's distances and energies, per Yb, are from rougher runs with fewer k-points, on the structure relaxed from parallel spins. With the full k-points, and relaxed only where that promised a gain, the best other state lies within 0.1 meV per Yb of it. The list leaves out further states, from −0.1 up."]}}